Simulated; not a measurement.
{"title": "the first reaction of F₂ near the Si–N back bond of (*N)₂SiF₂, on β-Si₃N₄(0001) with 6.0 NH₂ and 6.0 NH per nm² (after 1 HF)", "sort": "an etchant's first reaction at a bond", "process": "chemical etching, by neutral molecules or atoms in a vacuum, with no ions, light or solvent", "equation": "the surface + F₂(g) → 2 F (near the surface, with no covalent bond to it), with none of the surface's bonds parted, where those two aren't free atoms, but lie 2.0 Å apart as the molecule's anion", "notation": "A star marks an atom that is bound to the rest of the solid, a dot a dangling bond, and (g) one molecule or atom in the gas.", "surface": "β-Si₃N₄(0001) with 6.0 NH₂ and 6.0 NH per nm². On the reacting Si atom, F took the place of NH₂. The surface had already been through (*N)₂(*NH)SiF + HF(g) → (*N)₂SiF₂···*NH₂. Each earlier step gave the lowest such product that a search found, whatever its barrier. The reacting atom also has a dative bond to *NH₂, which the step's equation leaves out.", "molecules": ["F₂, fluorine"], "method": {"slab": "The slab was cut from the bulk crystal, with five atomic planes. Its lowest layers are held at the bulk's places, and their cut bonds are capped with H. Its top was annealed with the learned potential PET-MAD-S 1.6, and r²SCAN+rVV10 then chose among several forms. For this record DFT relaxed all but the 60 held atoms of the slab's 159 (Si₄₅N₆₈H₄₄F₂), in a periodic cell of 13.16 by 13.16 Å at 120° (1.50 nm²) that is 25 Å high.", "dft": "Plane-wave PAW DFT, with a cutoff of 570 eV (around which the plane waves fade out), the Γ point alone, Gaussian smearing of 0.01 eV and a dipole correction. Each gas is one molecule in a box, at the same cutoff. Structures were converged on r²SCAN+rVV10's own forces, to 0.03 eV/Å unless a doubt says otherwise, by our optimiser, in which a learned potential only chooses the next point. Each energy is then a single point with a search for lower electronic states, magnetic ones included. The values in HSE06-D3(BJ), rev-vdW-DF2 and RPBE are such single points on r²SCAN+rVV10's structures, and not those methods' own minima or saddles. RPBE has no dispersion term, so can put a state that dispersion binds, as it does a large adsorbed molecule, far too high.", "search": "Paths were searched with the potential PET-MAD (PET-MAD-S 1.6, learned from r²SCAN without spin), with D3(BJ) added. From 5 choices of reacting atoms it relaxed 128 poses with the bonds half made, tried to climb from 22 of them to saddles, and drove the bonds from 16 other starts, and found 16 paths, repeats included. The choices were of these sorts: end on; side on. One of the lowest paths was then tried in DFT. A lower path, or another reaction altogether, may exist. Any barrier between the gas and the path's start wasn't searched for in DFT. Beside those counts, a second search from 35 new starts, with another learned potential, offered DFT no further path. Paths that begin after some other reaction were refused.", "zero_point_terms": "They are harmonic, from the vibrations of 12 atoms at and around the reacting bonds, with all the others held."}, "known_errors": ["Where 17 saddles from the same search were set against experiments, mostly for small molecules on silicon and metals, r²SCAN+rVV10's energy from the gas was off by 0.38 eV on average (70% of their mean size), and too low in 16. Against seven measured activation energies of eliminations from silanes, halodisilanes and germanes in the gas, r²SCAN+rVV10 with zero-point terms was off by 0.18 eV on average (8%), and missed our mark on the changes between like reactions (0.28 eV off, or about 100% of their mean size). On those molecules ωB97M-V (7%) and CCSD(T) (5%) met our marks. The highest step of one atom's removal didn't predict the measured activation energies of eight whole etches of Si and SiO₂, and missed our mark. Three of those, all by halogens or their atoms, had a stage for which no path to a stable product was found, and the other five were off by 0.8 eV on average (about 80%).", "In a random 44 steps with a whole barrier, a harder search from another seed moved that by a mean 0.04 eV (3%), and lowered no highest saddle by over 0.05 eV, but in two it found only a barrier 0.3 or 0.5 eV (5 or 48%) higher. Of eight with a partial or stray path, it lowered one by 1.05 eV (75% of those barriers' mean). Of 11 with no barrier, it gave a saddle in one. ", "Energies are electronic ones, extrapolated to no smearing, with no zero-point, thermal or entropy terms and no spin–orbit coupling. They hold for this slab and coverage, and the slab's size wasn't varied for this case.", "A surface that earlier steps prepared may not be in its lowest form. ", "Only this bond was searched, so the etchant may react more easily at another. "], "doubts": ["The crystal's own narrow channels run straight through the slab, to its held back.", "Some of these results are doubtful; see the notes after them."], "reacting_bonds": {"mechanism_searched": "A search for the cleavage of just this bond found no path from the whole etchant and surface. So this one asked only for one F–F bond's parting beside it, and the equation tells what followed.", "how_the_search_began": "side on", "bonds_to_break": ["F160–F161"], "pairs_that_the_search_drew_together": ["Si85–F160", "N79–F161"], "bonds_free_to_break_or_stay": ["Si85–N79"]}, "outcome": "No barrier was found along this path. DFT followed it downhill to the reacted state. It starts 0.19 eV below the reactants apart, with the gas's nearest atom 2.7 Å from one of the surface's.", "values": [{"quantity": "barrier from the path's start to its end", "definition": "No saddle was found, in r²SCAN+rVV10. The other methods didn't test that.", "eV": {"r²SCAN+rVV10": 0.0}}, {"quantity": "reaction energy", "definition": "The energy of the path's end less that of the reactants apart. It's negative where the step releases energy. The product is the minimum in which this path ends, and may not be the lowest.", "eV": {"r²SCAN+rVV10": -1.51, "HSE06-D3(BJ)": -0.62, "rev-vdW-DF2": -1.6, "RPBE": -1.24}, "agreement": "The slab's 3 methods with dispersion agree on the sign, and span 0.98 eV, or 65% of r²SCAN+rVV10's value. RPBE, without dispersion, has the same sign as r²SCAN+rVV10.", "zero_point_term_to_add_eV": {"r²SCAN+rVV10": -0.04}}], "notes": ["HSE06-D3(BJ)'s values are less sure, since the program warned of the path's end (gap may close)."], "states": {"about": "All of these are r²SCAN+rVV10's, unless a key names another method. An atom's number is its place in the cell, and a bonded neighbour is any atom within about 1.3 times the sum of the covalent radii, which at a saddle can be a mere contact. Energies count from the surface before the step, with any arriving gas far away. Stiff vibrations are the harmonic ones above 1300 cm⁻¹, of the atoms around the reacting bonds alone. Atoms' moments are Hirshfeld's. A slab's gap and edges are those of the whole thin slab at its k-points, surface states and underside included, so they aren't the material's own. Where a molecule has no bound empty level, its LUMO is a state of its box. The dipole is the whole cell's, and is positive where its positive end is on top.", "in_order": [{"state": "the surface before the step", "is": "a minimum", "lengths_Å": {"Si85–N79": 1.83}, "stiff_vibrations_per_cm": [1310, 1628, 2921, 3138], "bonded_neighbours_Å": {"N79": "Si67 1.73, Si43 1.73, Si85 1.83", "Si85": "F157 1.67, F158 1.70, N94 1.73, N79 1.83, N99 1.89"}, "bader_charges_e": {"N79": -2.38, "Si85": 3.28}, "gap_eV": {"r²SCAN+rVV10": 3.89, "HSE06-D3(BJ)": 4.43}, "band_edges_from_the_vacuum_eV": {"r²SCAN+rVV10": {"highest_filled": -4.59, "lowest_empty": -0.7}, "HSE06-D3(BJ)": {"highest_filled": -5.19, "lowest_empty": -0.77}}, "dipole_e_Å": 0.47}, {"state": "the arriving gas", "is": "a molecule of F₂", "lengths_Å": {"F160–F161": 1.4}, "bonded_neighbours_Å": {"F160": "F161 1.40", "F161": "F160 1.40"}, "bader_charges_e": {"F160": 0.0, "F161": 0.0}, "homo_lumo_gap_eV": {"r²SCAN+rVV10": 4.73, "HSE06-D3(BJ)": 7.19}}, {"state": "the path's start", "is": "no minimum, but the point from which DFT's free relaxation began, as the potential's search placed it", "energy_eV": -0.19, "lengths_Å": {"F160–F161": 1.54, "Si85–F160": 5.78, "N79–F161": 5.66, "Si85–N79": 1.83}}, {"state": "the path's end", "is": "a minimum", "energy_eV": -1.51, "lengths_Å": {"F160–F161": 1.96, "Si85–F160": 6.15, "N79–F161": 5.77, "Si85–N79": 1.87}, "stiff_vibrations_per_cm": [1346, 1603, 2263, 3152], "bonded_neighbours_Å": {"N79": "Si43 1.73, Si67 1.73, Si85 1.87", "Si85": "F157 1.66, F158 1.68, N94 1.73, N99 1.87, N79 1.87", "F160": "none", "F161": "none"}, "bader_charges_e": {"N79": -2.31, "Si85": 3.29, "F160": -0.48, "F161": -0.42, "sum over the atoms from the gas": -0.9}, "moments_muB": {"cell": 0.0, "F161": 0.52, "F160": 0.45}, "gap_eV": {"r²SCAN+rVV10": 0.1, "HSE06-D3(BJ)": 0.3}, "dipole_e_Å": -0.81}]}, "structures": {"about": "Positions in Å of the reacting groups and the atoms that hold them, with the vacuum along +z. The minima and saddles are r²SCAN+rVV10's. The slab is periodic in its plane, so two bonded atoms may be printed a cell apart.", "the path's start": "Si43 1.52 2.19 10.15; Si67 2.65 -0.17 11.59; N79 1.91 1.39 11.62; Si85 1.63 2.14 13.28; N94 2.23 3.76 13.16; N99 -0.21 2.43 12.93; F157 2.84 1.20 13.93; F158 1.01 2.07 14.84; F160 0.12 -0.15 18.37; F161 0.37 0.52 17.00", "the path's end": "Si43 1.52 2.20 10.14; Si67 2.65 -0.17 11.59; N79 1.91 1.40 11.62; Si85 1.61 2.16 13.31; N94 2.23 3.77 13.13; N99 -0.21 2.39 12.96; F157 2.79 1.19 13.94; F158 1.05 2.21 14.89; F160 -2.35 -1.93 15.63; F161 -0.93 -0.71 16.19"}, "notes_on_the_results": {"doubts": ["In the path's end the gas has no covalent bond to the surface, but has taken 0.9 of an electron from it by Bader's charges, and the gap is only 0.10 eV. Semilocal DFT favours such a transfer, so that state is probably too low.", "The program warned of the electronic state or energy of the path's start (unconfirmed state).", "The program warned of the electronic state or energy of the path's end (unconfirmed state)."]}, "run_times": ["r²SCAN+rVV10 relaxation, with the learned potential PET-MAD choosing the steps, 9 runs (157 to 161 atoms): 32 to 99 s each on 16 vCPUs (AMD EPYC, Intel Xeon 6975P-C).", "r²SCAN+rVV10 single point, with a search for lower electronic states, 13 runs (157 to 161 atoms): 46 to 691 s each on 16 vCPUs (AMD EPYC, AMD EPYC 9R45, Intel Xeon).", "search for the lowest product with the learned potential PET-MAD and D3(BJ), 4 runs (159 to 161 atoms): 512 to 738 s each on 16 vCPUs (AMD EPYC).", "r²SCAN+rVV10 relaxation of a molecule in the DFT code, with the learned potential PET-MAD choosing the steps, 2 runs (2 atoms): 11 to 16 s each on 8 vCPUs (AMD EPYC).", "r²SCAN+rVV10 single point of a molecule in the DFT code, with a search for lower electronic states, 2 runs (2 atoms): 17 to 18 s each on 8 vCPUs (AMD EPYC).", "relaxations with the learned potential PET-MAD and D3(BJ) (159 atoms): 1,196 s on 8 vCPUs (AMD EPYC).", "search for the step's paths with the learned potential PET-MAD and D3(BJ), 2 runs (161 atoms): 2,380 to 12,251 s each on 16 vCPUs (AMD EPYC).", "starts for a second search with the learned potential PET-MAD and D3(BJ), 2 runs (161 atoms): 385 to 396 s each on 8 vCPUs (Intel Xeon).", "searches for saddles and their ends with a learned potential, and not DFT, 2 runs (161 atoms): 236 to 439 s each on one shared H100.", "rev-vdW-DF2 single point of a molecule in the DFT code, with a search for lower electronic states (2 atoms): 8 s on 8 vCPUs (AMD EPYC).", "RPBE single point of a molecule in the DFT code, with a search for lower electronic states (2 atoms): 5 s on 8 vCPUs (AMD EPYC).", "HSE06-D3(BJ) single point of a molecule in the DFT code, with a search for lower electronic states (2 atoms): 14 s on 8 vCPUs (AMD EPYC).", "ωB97M-V single point of a molecule in the DFT code, with a search for lower electronic states (2 atoms): 33 s on 8 vCPUs (AMD EPYC).", "rev-vdW-DF2 single point, with a search for lower electronic states, 4 runs (159 to 161 atoms): 32 to 168 s each on 16 vCPUs (AMD EPYC, Intel Xeon).", "RPBE single point, with a search for lower electronic states, 4 runs (159 to 161 atoms): 24 to 100 s each on 16 vCPUs (AMD EPYC, AMD EPYC 9R45, Intel Xeon).", "HSE06-D3(BJ) single point, with a search for lower electronic states, 2 runs (159 to 161 atoms): 517 to 955 s each on 16 vCPUs (Intel Xeon).", "ωB97M-V single point, with a search for lower electronic states, 2 runs (159 to 161 atoms): 485 to 503 s each on 16 vCPUs (AMD EPYC).", "r²SCAN+rVV10 force constants by finite differences in the DFT code, 4 runs (159 to 161 atoms): 392 to 2,798 s each on 16 vCPUs (AMD EPYC, AMD EPYC 9755, Intel Xeon).", "r²SCAN+rVV10 force constants by finite differences in the DFT code (2 atoms): 20 s on 8 vCPUs (AMD EPYC).", "r²SCAN+rVV10 search for saddles and their ends in the DFT code, with the learned potential PET-MAD choosing the steps, 2 runs (161 atoms): 998 to 1,107 s each on 16 vCPUs (Intel Xeon).", "HSE06-D3(BJ) single point, with a search for lower electronic states (159 atoms): 19 s on one H200.", "HSE06-D3(BJ) single point, with a search for lower electronic states (161 atoms): 16 s on one H100.", "search for open lines to the bond with the learned potential PET-MAD and D3(BJ) (161 atoms): 1,509 s on 16 vCPUs (AMD EPYC).", "r²SCAN+rVV10 search for a direct attack in the DFT code, with the learned potential PET-MAD choosing the steps (161 atoms): 1,462 s on 16 vCPUs (AMD EPYC).", "search for an intact product with the learned potential PET-MAD and D3(BJ) (161 atoms): 902 s on 16 vCPUs (Intel Xeon)."]}